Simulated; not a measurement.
{"formula": "Rh8AuB5", "space_group": "C2/m", "property": "electric field gradients and quadrupole couplings", "method": {"name": "r²SCAN", "program": "dft", "known_error": "These runs use's own PAW data, which differ from the ground state's."}, "notes": ["The gradients are for atoms at rest. Vzz is the tensor's principal value of largest size. A coupling is the size of eQVzz/h, for the isotope's tabulated quadrupole moment Q (Stone, IAEA, INDC(NDS)-0833, 2021). A site's number counts its element's sites in the structure's order.", "Spin–orbit coupling is left out, which can move the gradients at and beside Au. In our tests it moved some heavy elements' by next to nothing, and Bi's in Bi₂Se₃ by over half."], "caution": "Some of these results are doubtful; see the notes after them.", "structure": {"cell": {"a": 14.345, "b": 3.142, "c": 7.521, "beta": 101.93}, "sites": [["Rh", "4i", 0.0624, 0, 0.6693], ["Rh", "4i", 0.2685, 0, 0.3393], ["Rh", "4i", 0.3339, 0, 0.0052], ["Rh", "4i", 0.4015, 0, 0.6846], ["Au", "2a", 0, 0, 0], ["B", "2d", 0, 0.5, 0.5], ["B", "4i", 0.154, 0, 0.4767], ["B", "4i", 0.1999, 0, 0.8364]], "relaxed_in": "r²SCAN", "starting_structure": "a calculated one from the Alexandria database"}, "values": {"sites": {"Rh1": {"Vzz_1e21_V_per_m2": 1.79, "asymmetry": 0.93}, "Rh2": {"Vzz_1e21_V_per_m2": -2.08, "asymmetry": 0.75}, "Rh3": {"Vzz_1e21_V_per_m2": 2.49, "asymmetry": 0.81}, "Rh4": {"Vzz_1e21_V_per_m2": -1.7, "asymmetry": 0.56}, "Au": {"Vzz_1e21_V_per_m2": -3.62, "asymmetry": 0.19, "Vzz_axis": "at 51° to its shortest bond (to Rh)", "isotope": "197Au", "quadrupole_coupling_size_MHz": 47.8, "highest_NQR_line_MHz": 24.1}, "B1": {"Vzz_1e21_V_per_m2": 0.67, "asymmetry": 0.23, "isotope": "11B", "quadrupole_coupling_size_MHz": 0.661, "highest_NQR_line_MHz": 0.333}, "B2": {"Vzz_1e21_V_per_m2": 0.35, "asymmetry": 0.89, "isotope": "11B", "quadrupole_coupling_size_MHz": 0.34, "highest_NQR_line_MHz": 0.191}, "B3": {"Vzz_1e21_V_per_m2": 0.35, "asymmetry": 0.46, "isotope": "11B", "quadrupole_coupling_size_MHz": 0.348, "highest_NQR_line_MHz": 0.18}}}, "ground_state": {"method": "r²SCAN", "program": "dft", "energy_above_hull_meV_per_atom": 62, "magnetic_order": "none"}, "notes_on_the_results": {"notes": ["By Löwdin's projections in the DFT code, Au's d orbitals hold 9.68 electrons, and dxy + dx²−y² − (dxz + dyz)/2 − dz² is +0.04, with z along the axis of Vzz. These counts move charge from anions to cations, so they compare only between sites with like neighbours, and to about 0.03 electron. A positive imbalance makes Vzz more positive, but uneven p orbitals, which aren't counted, often outweigh it.", "The gradient at Au is less sure than the known error says. Those of linear gold(I) were 11 to 38% too small, and those of square-planar gold(III) up to 1.9 mm/s off, most of all where the measured one is near zero.", "At Rh1, Rh2, Rh3, Rh4, B1, B2 and B3, a coarser mesh of k-points may change the gradient by up to a quarter, or by 0.04 × 10²¹ V/m² where it is small.", "Where the asymmetry is near 1, Vzz's sign and axis say little."]}, "run_times": {"this_property": ["r²SCAN single point with electric field gradients (14 atoms, 1,280 k-points): 34 s on 16 vCPUs (Intel Xeon).", "r²SCAN single point with electric field gradients on a coarser k-mesh as a check (14 atoms, 648 k-points): 47 s on 4 vCPUs (Intel Xeon).", "r²SCAN single point (14 atoms, 648 k-points): 22 s on 16 vCPUs (AMD EPYC).", "Together these used 18 vCPU-minutes."]}}